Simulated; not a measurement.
{"formula": "Nb6CoAl", "space_group": "Pm-3", "property": "optical response and colour of a metal", "method": {"name": "r²SCAN", "program": "dft", "known_error": "In our tests on 21 metals, its reflectance near 633 nm missed the measured one by 4 percentage points in the median, but by 19 to 28 in copper, TiN and AuAl₂, and in an earlier test by 38 in VN."}, "notes": ["The spectrum is that of independent particles, without local fields or spin–orbit coupling. The free electrons' damping isn't calculated, but taken as 0.1 eV. The transitions between bands are smeared by 0.1 eV, and their lifetimes, which would smooth peaks and dips, are left out.", "A reflectance is a flat surface's at normal incidence, and the colour is that of its mirror reflection in daylight. They and ε are means over polarisations. The film is free-standing and has that mean ε, and the sunlight is AM1.5G. The sphere is far smaller than the wavelength, and a value for a range is a mean over photon energy.", "These are the figures of the magnetic order that is given, and can change much with that order. The plasma energy and colour can be far off if the moments are false.", "The lowest plasmon is taken as the first energy at which ε₁ rises through zero with an ε₂ under 2, or under 5 if that zero is sharp. The strongest peak of energy loss can lie far higher. Over 8 eV ε₁ often grazes zero, so the plasmon can be many eV wide, and another zero could have counted. Its energy hasn't been tested against measurement.", "The remaining notes are on the crystal's structure and ground state.", "r²SCAN puts the magnetic metals Cr, Fe and Co too low in energy beside many of their compounds, so one that has been made can seem unstable, most of all where that element is among its competing phases.", "r²SCAN can give a metal moments that are too large, or that the real one lacks, and can choose the wrong order."], "values": {"unscreened_plasma_energy_of_free_electrons_eV": 3.71, "lowest_plasmon_eV": 19.76, "interband_onset_eV": null, "reflectance_percent": {"450 nm": 62, "550 nm": 64, "633 nm": 68, "650 nm": 68}, "permittivity_at_633_nm": {"ε1": -11, "ε2": 33}, "interband_ε2": {"0.5 eV": 109, "0.75 eV": 79, "1 eV": 71, "1.25 eV": 59, "1.5 eV": 48, "2 eV": 31, "3 eV": 18, "5 eV": 11}, "plasmonic_quality_−ε1/ε2_at_633_nm": 0.34, "colour_CIELAB": {"L*": 84, "a*": 3, "b*": 2, "C*": 3}, "sunlight_absorbed_by_an_opaque_piece_percent": 32, "daylight_through_a_10_nm_film_percent": 15, "absorption_of_a_small_sphere_in_water_um2_per_um3": {"400 to 700 nm": 11, "700 to 1350 nm": 2.8}, "mean_interband_ε2_from_800_to_2500_nm": 69}, "structure": {"cell": {"a": 5.124}, "sites": [["Nb", "6f", 0.2441, 0, 0.5], ["Co", "1a", 0, 0, 0], ["Al", "1b", 0.5, 0.5, 0.5]], "relaxed_in": "r²SCAN", "starting_structure": "a calculated one from the Alexandria database"}, "ground_state": {"method": "r²SCAN", "program": "dft", "energy_above_hull_meV_per_atom": 58, "magnetic_order": "ferromagnetic"}, "notes_on_the_results": {"notes": ["With the transitions between bands, the lowest plasmon lies at 19.76 eV, where the mean ε₁ rises through zero and ε₂, with the free electrons' part, is 0.56.", "The mean ε₂ of the transitions between bands is already over 1 at 0.3 eV, the lowest energy that is looked at, so no onset is given. A clear window, in which it stays under 1 just above the plasmon, is looked for only where the plasmon lies under 5 eV.", "The absorption of a small sphere of it in water has no strong, clear peak between 0.5 and 5 eV, but rises to 50 μm² per μm³ by 5 eV. The sphere's plasmon needs ε₁ near −3.5 and a small ε₂."]}, "run_times": {"this_property": ["r²SCAN single point with independent-particle optics (8 atoms, 864 k-points, 128 bands, k·p interpolation between the k-points, spin-polarised): 3.6 min on 4 vCPUs (AMD EPYC)."]}}